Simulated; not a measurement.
{"material": "amorphous SiO₂/largely crystalline HfO₂ with an oxide layer of 50% Ba and 50% La", "family": "dipole layers between amorphous silica and largely crystalline hafnia", "design": {"dopant": "Ba", "codopant": "La", "share": 50}, "added_cations_1e14_per_cm2": {"Ba": 3.63, "La": 3.63}, "method": "Learned potentials made this structure. NEP89 quenched the two films, and PET-MAD relaxed them, and then, with every mass set to 25 u, melted the middle of the stack at 5000 K, held it at 3200 K for 4.5 ps, cooled it to 1400 K in 9 ps and then to 100 K, and relaxed it. r²SCAN at 500 eV (PAW, Γ point, dipole correction) then relaxed it for up to 12 steps, towards 0.12 eV/Å. Atoms tagged 0 stayed where the potentials put them, and those tagged 2 moved as one body. The undoped stacks' and crystalline oxides' values were calculated beforehand in the DFT code, with the same PAW files. A threshold shift is the vacuum step of a blank, which is the same stack with a layer of HfO₂, less this stack's.", "check_against_measurements": "This method missed its check: for six elements, differences between mean shifts were 0.32 V off, where 0.25 was allowed and predicting no change gives 0.44. That supports a large change's direction, and not its size. The other quantities are unchecked. No measured shift was compared for Ba.", "limits": "There is no silicon channel, gate metal or fixed charge, and the layer was put at the interface by hand. The potentials have no explicit long-range electrostatics. PET-MAD's energies favour large dipoles more than r²SCAN's do, so it probably exaggerates differences between layers. The slab's free faces can set its gap. The melt's height is fixed by an assumed volume for each oxide, which the added thickness mostly repeats.", "note": "This is one small glass. Its step scatters from glass to glass by 0.6 to 1.2 V, depending on the layer, so only the mean of many is a prediction. A state's shares are as the DFT code divides it among the atoms, and another division would give other shares.", "zero_of_the_shifts": "The blank only adds HfO₂ to HfO₂, which should shift nothing, yet its vacuum step lies 0.26 ± 0.05 V from that of the stack with no layer, for an unknown cause. So the zero of these shifts is unsure by about that much, and those from the blank were mostly more negative than the measured ones.", "threshold_shift_of_all_cells_V": {"mean": -1.017, "standard_error": 0.071, "cells": 128, "mean_from_the_stack_with_no_layer": -0.752}, "r2SCAN": {"vacuum_step_hafnia_less_silica_eV": -0.707, "slab_gap_eV": 4.139, "highest_filled_state_shares": {"O": 0.91, "Si": 0.02, "Hf": 0.01, "La": 0.03, "Ba": 0.03}, "lowest_empty_state_shares": {"O": 0.4, "Si": 0.0, "Hf": 0.6, "La": 0.0, "Ba": 0.0}, "threshold_shift_V": -0.522, "largest_force_left_eV_per_angstrom": 0.404, "dopants": {"Ba": {"effective_coordination_number": 5.09, "oxygen_bond_angstrom": 2.68, "share_of_its_oxygens_on_Si": 0.53, "share_of_its_oxygens_on_Hf": 0.37}, "La": {"effective_coordination_number": 5.3, "oxygen_bond_angstrom": 2.431, "share_of_its_oxygens_on_Si": 0.12, "share_of_its_oxygens_on_Hf": 0.76}}, "Si_O_Si_bridges": 45, "oxygens_on_one_Si": 6, "O_O_bonds": 0}, "structure_from_the_learned_potentials": {"cell_angstrom": [10.5, 10.5, 30.0], "elements": "O Si O O Si Si O O O O O Si O Si O Si O O Si O O O O Si Si O Si O Si O Si O O O Si Si O O Si O O O Si O Si O Si Si Si O O O Si Si O O O Si O O O O O O O Si O O O O O O O O O Hf Hf O O O O O O O O Hf O O O O O O O Hf O O O O O O Hf Hf O O O O Hf O Hf Hf O O O Hf Hf O O O O Hf O O O Hf O Hf O O O Hf Hf Hf O Hf O Hf O Hf Hf Hf Hf O O Hf O La O O O Ba O O La O Ba O La O Ba La Ba O", "tags": "100000110010011000101101101111001010101110010001001100001110001000001010212211122222122112221212211112211111122111121221112122222222221111221111111111111111111111", "positions_angstrom": [[7.753, 5.47, 10.718], [5.124, 1.172, 6.402], [5.323, 3.706, 8.74], [8.865, 1.651, 6.105], [7.66, 2.62, 6.624], [10.136, 1.412, 7.075], [3.35, 2.677, 12.101], [3.794, 0.568, 10.543], [8.237, 4.099, 6.371], [4.528, 6.225, 8.746], [7.691, 7.997, 12.117], [8.641, 9.618, 8.232], [7.549, 8.554, 5.38], [3.736, 1.124, 12.084], [1.48, 2.607, 10.236], [0.167, 6.698, 8.766], [8.772, 8.165, 7.53], [3.753, 8.69, 9.207], [2.912, 10.059, 9.633], [9.89, 0.076, 7.953], [1.71, 4.662, 12.147], [1.302, 8.46, 13.106], [0.75, 8.021, 7.97], [9.294, 5.47, 10.964], [1.343, 9.847, 12.339], [2.434, 0.303, 8.266], [7.264, 8.692, 10.782], [6.349, 10.005, 11.056], [2.369, 3.607, 11.196], [3.31, 4.466, 10.147], [5.025, 7.752, 8.79], [9.002, 6.321, 5.561], [6.268, 2.02, 10.506], [10.246, 2.674, 8.104], [9.472, 1.43, 12.135], [6.013, 2.256, 8.937], [7.903, 1.133, 12.493], [3.163, 4.462, 7.342], [10.436, 2.792, 9.731], [0.168, 4.453, 14.86], [8.46, 9.277, 9.795], [3.552, 1.296, 6.022], [1.809, 5.321, 7.04], [9.559, 1.683, 10.532], [9.44, 5.14, 6.59], [1.423, 5.681, 8.593], [2.34, 0.419, 6.656], [9.563, 4.149, 13.726], [8.935, 7.883, 5.921], [7.305, 10.165, 7.507], [1.72, 9.585, 10.69], [9.96, 2.689, 13.017], [4.047, 4.688, 8.734], [1.264, 8.144, 6.421], [5.156, 1.198, 8.04], [0.493, 4.634, 6.32], [6.185, 7.81, 9.89], [6.497, 0.942, 11.702], [2.604, 0.277, 12.872], [9.471, 5.82, 8.067], [0.996, 1.225, 6.25], [10.416, 8.448, 5.517], [9.6, 5.394, 12.588], [2.024, 6.709, 6.174], [6.22, 2.295, 5.912], [6.49, 9.203, 6.459], [7.465, 2.416, 8.228], [5.609, 8.139, 7.314], [10.249, 6.78, 10.333], [2.268, 9.375, 6.133], [10.021, 4.24, 10.209], [5.518, 10.246, 5.724], [4.407, 5.06, 24.57], [0.364, 1.535, 20.911], [6.891, 10.309, 22.802], [8.366, 3.309, 24.189], [9.509, 6.667, 20.402], [10.428, 8.553, 20.819], [1.952, 5.211, 17.03], [1.641, 3.306, 22.803], [4.409, 8.558, 24.566], [6.888, 3.31, 22.807], [9.614, 3.318, 22.602], [4.409, 1.559, 24.567], [0.349, 3.372, 18.958], [5.776, 5.06, 23.097], [4.366, 10.311, 22.61], [4.129, 4.521, 15.378], [8.95, 8.903, 16.588], [1.641, 6.806, 22.806], [1.967, 1.554, 24.617], [9.661, 1.561, 24.555], [3.08, 1.608, 20.64], [0.528, 5.056, 23.088], [7.834, 9.992, 19.516], [7.221, 8.56, 24.618], [1.966, 5.054, 24.618], [6.421, 5.337, 17.181], [2.776, 6.89, 18.872], [5.861, 3.252, 19.047], [6.786, 1.345, 19.15], [0.531, 8.555, 23.086], [4.363, 6.811, 22.611], [5.558, 5.11, 20.941], [5.37, 8.608, 20.993], [3.072, 5.031, 20.551], [6.658, 5.298, 19.139], [8.365, 1.798, 20.358], [4.099, 6.931, 20.517], [0.531, 1.555, 23.086], [7.222, 1.558, 24.617], [0.162, 10.361, 18.869], [7.881, 7.055, 19.373], [4.177, 10.287, 20.488], [1.531, 8.553, 18.994], [1.967, 8.557, 24.617], [5.273, 10.46, 18.627], [6.89, 6.809, 22.807], [1.644, 10.307, 22.8], [3.737, 10.107, 17.023], [8.391, 4.77, 20.119], [1.246, 1.563, 17.075], [9.66, 5.061, 24.563], [9.652, 3.325, 20.537], [9.661, 8.558, 24.558], [8.367, 6.807, 24.19], [4.361, 3.314, 22.612], [9.614, 6.81, 22.601], [7.219, 5.059, 24.62], [3.112, 3.305, 24.196], [8.368, 10.308, 24.187], [5.778, 1.558, 23.095], [9.617, 10.31, 22.601], [3.114, 10.305, 24.193], [3.936, 1.24, 16.05], [1.682, 5.061, 19.013], [5.581, 1.428, 20.942], [4.247, 3.303, 20.417], [3.113, 6.805, 24.196], [5.779, 8.56, 23.095], [9.477, 10.432, 20.488], [0.332, 5.1, 20.946], [4.952, 8.608, 16.487], [1.644, 1.674, 19.07], [2.818, 8.635, 20.632], [9.725, 0.423, 16.689], [2.936, 3.284, 18.735], [10.447, 0.183, 12.518], [8.031, 4.104, 14.224], [2.273, 6.856, 11.356], [5.297, 6.822, 18.925], [5.234, 1.088, 12.736], [2.261, 3.284, 15.674], [0.259, 6.787, 18.844], [6.195, 3.033, 15.792], [2.007, 8.797, 17.004], [4.17, 6.302, 16.801], [7.714, 1.4, 17.38], [0.247, 7.087, 15.527], [6.961, 8.556, 17.857], [6.707, 5.873, 12.833], [2.774, 10.374, 18.856]]}, "structure_after_r2SCAN": {"cell_angstrom": [10.5, 10.5, 30.0], "elements": "O Si O O Si Si O O O O O Si O Si O Si O O Si O O O O Si Si O Si O Si O Si O O O Si Si O O Si O O O Si O Si O Si Si Si O O O Si Si O O O Si O O O O O O O Si O O O O O O O O O Hf Hf O O O O O O O O Hf O O O O O O O Hf O O O O O O Hf Hf O O O O Hf O Hf Hf O O O Hf Hf O O O O Hf O O O Hf O Hf O O O Hf Hf Hf O Hf O Hf O Hf Hf Hf Hf O O Hf O La O O O Ba O O La O Ba O La O Ba La Ba O", "tags": "100000110010011000101101101111001010101110010001001100001110001000001010212211122222122112221212211112211111122111121221112122222222221111221111111111111111111111", "positions_angstrom": [[7.657, 5.585, 10.446], [5.124, 1.172, 6.402], [5.323, 3.706, 8.74], [8.865, 1.651, 6.105], [7.66, 2.62, 6.624], [10.136, 1.412, 7.075], [3.349, 2.648, 11.978], [3.784, 0.525, 10.562], [8.237, 4.099, 6.371], [4.528, 6.225, 8.746], [7.771, 8.027, 12.095], [8.641, 9.618, 8.232], [7.549, 8.554, 5.38], [3.712, 1.102, 12.102], [1.419, 2.569, 10.157], [0.167, 6.698, 8.766], [8.772, 8.165, 7.53], [3.753, 8.69, 9.207], [2.906, 10.046, 9.623], [9.89, 0.076, 7.953], [1.534, 4.461, 12.092], [1.171, 8.468, 12.984], [0.75, 8.021, 7.97], [9.164, 5.538, 10.802], [1.287, 9.858, 12.239], [2.434, 0.303, 8.266], [7.277, 8.703, 10.767], [6.297, 9.964, 11.041], [2.329, 3.533, 11.1], [3.274, 4.469, 10.132], [5.025, 7.752, 8.79], [9.002, 6.321, 5.561], [6.254, 1.991, 10.497], [10.246, 2.674, 8.104], [9.394, 1.419, 12.002], [6.013, 2.256, 8.937], [7.877, 1.036, 12.434], [3.163, 4.462, 7.342], [10.368, 2.809, 9.705], [-0.557, 4.485, 14.728], [8.456, 9.308, 9.796], [3.552, 1.296, 6.022], [1.809, 5.321, 7.04], [9.478, 1.657, 10.418], [9.44, 5.14, 6.59], [1.423, 5.681, 8.593], [2.34, 0.419, 6.656], [9.123, 4.197, 13.416], [8.935, 7.883, 5.921], [7.305, 10.165, 7.507], [1.676, 9.594, 10.624], [9.778, 2.718, 12.882], [4.047, 4.688, 8.734], [1.264, 8.144, 6.421], [5.156, 1.198, 8.04], [0.493, 4.634, 6.32], [6.172, 7.809, 9.909], [6.45, 0.902, 11.683], [2.557, 0.233, 12.851], [9.471, 5.82, 8.067], [0.996, 1.225, 6.25], [10.416, 8.448, 5.517], [9.427, 5.486, 12.422], [2.024, 6.709, 6.174], [6.22, 2.295, 5.912], [6.49, 9.203, 6.459], [7.465, 2.416, 8.228], [5.609, 8.139, 7.314], [10.218, 6.802, 10.303], [2.268, 9.375, 6.133], [9.914, 4.234, 10.187], [5.518, 10.246, 5.724], [3.876, 6.055, 23.28], [-0.154, 2.534, 19.664], [6.36, 11.304, 21.513], [7.835, 4.304, 22.9], [8.951, 7.64, 19.086], [9.902, 9.522, 19.504], [1.478, 6.207, 15.77], [1.11, 4.301, 21.514], [3.878, 9.553, 23.277], [6.357, 4.305, 21.517], [9.083, 4.312, 21.312], [3.878, 2.554, 23.277], [-0.108, 4.308, 17.682], [5.245, 6.055, 21.807], [3.836, 11.306, 21.32], [3.656, 5.963, 13.718], [8.355, 9.855, 15.461], [1.11, 7.801, 21.516], [1.436, 2.549, 23.327], [9.13, 2.556, 23.266], [2.572, 2.608, 19.372], [-0.003, 6.051, 21.799], [7.204, 10.952, 18.453], [6.69, 9.555, 23.328], [1.435, 6.048, 23.329], [5.968, 6.334, 15.792], [2.217, 7.877, 17.648], [5.385, 4.226, 17.728], [6.257, 2.289, 17.98], [-0.0, 9.55, 21.797], [3.832, 7.806, 21.322], [5.06, 6.109, 19.612], [4.86, 9.582, 19.686], [2.566, 5.987, 19.268], [6.152, 6.339, 17.757], [7.896, 2.804, 19.035], [3.598, 7.903, 19.224], [0.0, 2.55, 21.796], [6.691, 2.553, 23.327], [-0.394, 11.393, 17.641], [7.357, 8.055, 18.015], [3.639, 11.232, 19.232], [0.965, 9.516, 17.805], [1.436, 9.552, 23.328], [4.659, 11.547, 17.393], [6.359, 7.804, 21.518], [1.113, 11.301, 21.511], [2.944, 11.222, 15.757], [7.901, 5.752, 18.723], [1.048, 2.23, 15.871], [9.129, 6.056, 23.273], [9.16, 4.331, 19.243], [9.13, 9.552, 23.268], [7.836, 7.802, 22.901], [3.83, 4.309, 21.322], [9.083, 7.805, 21.312], [6.688, 6.054, 23.33], [2.581, 4.3, 22.906], [7.836, 11.302, 22.898], [5.248, 2.553, 21.806], [9.086, 11.304, 21.312], [2.583, 11.3, 22.904], [3.479, 2.322, 14.776], [1.184, 6.029, 17.756], [5.052, 2.458, 19.694], [3.769, 4.293, 19.111], [2.582, 7.8, 22.906], [5.248, 9.554, 21.805], [8.922, 11.43, 19.233], [-0.186, 6.095, 19.65], [4.226, 9.758, 15.302], [1.145, 2.618, 17.887], [2.297, 9.577, 19.436], [9.252, 1.369, 15.429], [2.461, 4.244, 17.419], [10.426, 0.246, 12.443], [7.549, 4.02, 13.48], [2.376, 6.759, 11.571], [4.746, 7.809, 17.568], [5.213, 1.061, 12.728], [1.832, 4.161, 14.633], [-0.298, 7.708, 17.535], [5.491, 3.799, 14.958], [1.325, 9.789, 15.823], [3.512, 7.509, 15.447], [7.129, 2.116, 16.191], [-0.705, 7.744, 14.699], [6.342, 9.707, 16.607], [6.302, 6.032, 12.451], [2.202, 11.278, 17.706]]}, "run_times": ["melt and quench of 2 cells with the learned potential PET-MAD, 64 runs (162 atoms): 1,986 to 5,332 s each on 4 vCPUs (AMD EPYC, Intel Xeon).", "r²SCAN relaxation, 128 runs (162 atoms): 138 to 1,000 s each on 16 vCPUs (AMD EPYC, Intel Xeon).", "HSE06 single point, 4 runs (162 atoms): 457 to 751 s each on 16 vCPUs (AMD EPYC)."]}